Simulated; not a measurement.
{"formula": "Mg4Pt2GaAl", "space_group": "P-6m2", "property": "orbital make-up of the electronic states", "method": {"name": "r²SCAN, with Löwdin's projections of the states", "program": "our DFT code", "known_error": "In our tests on 61 crystals, our DFT code and VASP agreed within 0.05 eV on a centre and 1 point on a share nine times in ten, but another choice of orbitals often changes a share by 10 to 60% of itself, and typically moves a centre by 0.1 eV, or by 0.3 for an early metal's d and 0.7 for a metal's p."}, "notes": ["Our DFT code projects the states on free atoms' orbitals, made orthogonal by Löwdin's method, and our own script averages over energy, so counts and shares are approximate.", "A shell's centre is the mean energy of the middle 80% of its filled states, over all its element's atoms, and its marks are the means around their 10% and 90% points. Its count includes its share of the bonds, so a formally empty shell has one too.", "Energies are from the Fermi level, and states are counted down to −12 eV, or −17 for Ga 4s, Ga 4p and Al 3p. A shell may have gaps between its marks, so its centre is a mean and needn't be a level. Weight in a distant band can pull a mark far out, and the centre too.", "Densities of states are of both spins, and are converged to about 5%, except beside narrow peaks and in dips. Those at the Fermi level are averaged over about 0.1 eV, so beside a steep edge they take in its tail.", "The rest of the states lies in shells that aren't named, such as most elements' outer s, or in no orbital, as between the atoms. Most metals' empty p shells aren't projected on, so their neighbours' counts and shares take in part of that weight.", "These states are calculated without spin–orbit coupling, which would split Pt 5d."], "structure": {"cell": {"a": 4.354, "c": 8.624}, "sites": [["Mg", "2g", 0, 0, 0.332], ["Mg", "2h", "1/3", "2/3", 0.1676], ["Pt", "1a", 0, 0, 0], ["Pt", "1d", "1/3", "2/3", 0.5], ["Ga", "1e", "2/3", "1/3", 0], ["Al", "1f", "2/3", "1/3", 0.5]], "relaxed_in": "r²SCAN", "starting_structure": "a calculated one from the Open Quantum Materials Database"}, "values": {"filled_shells": {"Pt 5d": {"electrons_per_atom": 9.2, "centre_eV": -3.8, "lower_mark_eV": -4.9, "upper_mark_eV": -2.5}, "Ga 4s": {"electrons_per_atom": 1.5, "centre_eV": -6.68, "lower_mark_eV": -8.9, "upper_mark_eV": -1.7}, "Ga 4p": {"electrons_per_atom": 3.0, "centre_eV": -3.05, "lower_mark_eV": -5.9, "upper_mark_eV": -0.4}, "Al 3p": {"electrons_per_atom": 2.9, "centre_eV": -2.97, "lower_mark_eV": -6.0, "upper_mark_eV": -0.4}}, "states_at_the_fermi_level_per_eV_per_atom": 0.27, "mean_states_per_eV_per_atom_in_ranges_from_the_fermi_level": {"−1.5 to 0 eV": 0.39, "−0.3 to 0 eV": 0.35, "0 to 0.3 eV": 0.21, "0 to 1.5 eV": 0.17}, "shares_at_the_fermi_level_percent": {"Al 3p": 26, "Ga 4p": 25, "Pt 5d": 12, "Ga 4s": 2, "the rest": 35}, "states_at_the_fermi_level_per_eV_per_atom_of_its_element": {"Pt 5d": 0.13, "Ga 4s": 0.049, "Ga 4p": 0.53, "Al 3p": 0.55}}, "ground_state": {"method": "r²SCAN", "program": "our DFT code", "energy_above_hull_meV_per_atom": 0, "magnetic_order": "none"}, "notes_on_the_results": {"notes": ["Within 1.5 eV of the Fermi level the density of states, per eV and atom and averaged over about 0.1 eV, is highest (0.52) at −0.50 eV. It stays above half of that from −2.23 to +0.08 eV, which reaches beyond those 1.5 eV. Within 1.5 eV of the Fermi level it is lowest (0.15) at +0.85 eV."]}, "run_times": {"this_property": ["Our DFT code, r²SCAN single point with density of states (8 atoms, 400 k-points, 2,312-point k-mesh for the density of states): 47 s on 4 vCPUs (AMD EPYC)."]}}